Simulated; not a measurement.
{"formula": "Rb2KTlI4", "space_group": "P2/m", "property": "orbital make-up of the electronic states", "method": {"name": "r²SCAN+rVV10, with Löwdin's projections of the states", "program": "our DFT code", "known_error": "In our tests on 61 crystals, our DFT code and VASP agreed within 0.05 eV on a centre and 1 point on a share nine times in ten, but another choice of orbitals often changes a share by 10 to 60% of itself, and typically moves a centre by 0.1 eV, or by 0.3 for an early metal's d and 0.7 for a metal's p."}, "notes": ["Our DFT code projects the states on free atoms' orbitals, made orthogonal by Löwdin's method, and our own script averages over energy, so counts and shares are approximate.", "A shell's centre is the mean energy of the middle 80% of its filled states, over all its element's atoms, and its marks are the means around their 10% and 90% points. Its count includes its share of the bonds, so a formally empty shell has one too.", "Energies are from the valence-band top, and states are counted down to −17 eV. A shell may have gaps between its marks, so its centre is a mean and needn't be a level. Weight in a distant band can pull a mark far out, and the centre too.", "The shares of the highest filled and the lowest empty state are means over any states that are degenerate with them. Those within 0.3 eV can differ, since a flatter band nearby can outweigh that state.", "The rest of the states lies in shells that aren't named, such as most elements' outer s, or in no orbital, as between the atoms. Most metals' empty p shells aren't projected on, so their neighbours' counts and shares take in part of that weight.", "These states are calculated without spin–orbit coupling, which would split I 5p, Rb 4p and Tl 6p.", "The remaining notes are on the crystal's structure and ground state.", "Without spin–orbit coupling, the gap in r²SCAN+rVV10 of a halide of Tl or Pb is typically about 10% too narrow.", "With spin–orbit coupling a gap in r²SCAN+rVV10 is usually too narrow, so it needn't be nearer the real one than the gap without."], "structure": {"cell": {"a": 8.747, "b": 5.044, "c": 8.756, "beta": 109.39}, "sites": [["Rb", "1a", 0, 0, 0], ["Rb", "1f", 0, 0.5, 0.5], ["K", "1e", 0.5, 0.5, 0], ["Tl", "1g", 0.5, 0, 0.5], ["I", "2m", 0.2622, 0, 0.7542], ["I", "2n", 0.2618, 0.5, 0.2535]], "relaxed_in": "r²SCAN+rVV10", "starting_structure": "a calculated one from the Alexandria database"}, "values": {"filled_shells": {"Rb 4p": {"electrons_per_atom": 6.0, "centre_eV": -9.86, "lower_mark_eV": -10.0, "upper_mark_eV": -9.8}, "K 3p": {"electrons_per_atom": 6.0, "centre_eV": -12.7, "lower_mark_eV": -12.7, "upper_mark_eV": -12.7}, "Tl 6s": {"electrons_per_atom": 2.0, "centre_eV": -3.59, "lower_mark_eV": -4.3, "upper_mark_eV": -0.1}, "Tl 6p": {"electrons_per_atom": 0.9, "centre_eV": null, "lower_mark_eV": null, "upper_mark_eV": -1.1}, "I 5p": {"electrons_per_atom": 5.6, "centre_eV": -0.99, "lower_mark_eV": -1.6, "upper_mark_eV": -0.5}}, "shares_within_0.3_eV_of_the_valence_band_top_percent": {"I 5p": 76, "Tl 6s": 21, "the rest": 3}, "shares_within_0.3_eV_of_the_conduction_band_bottom_percent": {"Tl 6p": 66, "I 5p": 5, "the rest": 29}, "shares_of_the_highest_filled_state_percent": {"I 5p": 77, "Tl 6s": 21, "the rest": 2}, "shares_of_the_lowest_empty_state_percent": {"Tl 6p": 62, "I 5p": 3, "the rest": 35}}, "ground_state": {"method": "r²SCAN+rVV10", "program": "our DFT code", "energy_above_hull_meV_per_atom": 9, "magnetic_order": "none"}, "notes_on_the_results": {"notes": ["Part of Tl 6p lies far down, among the s bands, which pull its lower mark down to −11.2 eV, and can pull its centre too, which comes out at −2.70 eV, so neither is given as a value.", "The highest energy at which Rb 4p holds most of the states is −9.66 eV, and the next band begins 5.35 eV above that. The highest energy at which K 3p holds most of the states is −12.61 eV, and the next band begins 1.20 eV above that."]}, "run_times": {"this_property": ["Our DFT code, r²SCAN+rVV10 single point with density of states (8 atoms, 45 k-points, 539-point k-mesh for the density of states): 17 s on 16 vCPUs (AMD EPYC)."]}}